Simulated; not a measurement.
{"formula": "ZnGeN2", "space_group": "I-42d", "property": "surface energy and band edges", "of": {"face": "(0 0 1)", "terminations": ["2 N, with ZnGe at 1.09 Å beneath it as cut", "ZnGe, with 2 N at 1.09 Å beneath it as cut"]}, "method": {"name": "r²SCAN on a slab", "program": "dft"}, "notes": ["The cut breaks 9.7 Ge–N (1.86 Å) and 9.7 Zn–N (2.03 Å) bonds per nm², for the two new faces together.", "The slab's two sides differ, so its energy and stress are their means, and any pair of numbers is in the order of the terminations.", "The slab is bare and stoichiometric. A learned potential (PET-OMat) chose its cut.", "The remaining notes are on the crystal's structure and ground state.", "The gap in r²SCAN is typically 20 to 30% too narrow, by our tests."], "caution": "Some of these results are doubtful; see the notes after them.", "structure": {"cell": {"a": 4.552, "c": 8.742}, "sites": [["Zn", "4a", 0, 0, 0], ["Ge", "4b", 0, 0, 0.5], ["N", "8d", 0.2823, 0.25, 0.125]], "relaxed_in": "r²SCAN", "starting_structure": "a calculated one from the Alexandria database", "slab": {"atoms": 40, "thickness_A": 21.9, "surface_cell": {"a": 4.55, "b": 4.55, "gamma": 90.0}}}, "values": {"mean_surface_energy_J_per_m2": null, "ionisation_energy_eV": null, "electron_affinity_eV": null}, "ground_state": {"method": "r²SCAN", "program": "dft", "energy_above_hull_meV_per_atom": 6, "magnetic_order": "none"}, "notes_on_the_results": {"notes": ["As cut, the slab has an electric field inside, from a polar cut or from charge that passes between its sides, and it wasn't relaxed. Another termination of this face needn't have one. Such a field tilts a slab's levels, and makes its energy depend on its thickness. So its figures are unreliable, and none is given as a value.", "The remaining notes are on the crystal's structure and ground state.", "The crystal lies 6 meV per atom above another structure of this formula, a measured one (COD 1528213) in space group Pna2_1."], "on_the_method": {"known_error": "None applies, since it gives no value."}}, "run_times": {"this_property": ["The learned potential PET-OMat, first guess at the structure, which DFT may not use (8 atoms): 8 s on 4 vCPUs (Intel Xeon).", "The learned potential PET-OMat, screening and relaxations of candidate slabs, 4 runs (at most 128 atoms): from 43 s (1 face) to 7.2 min (13 faces) on 16 vCPUs, summing to 11 min.", "r²SCAN relaxation in a fixed cell, 5 runs (cell with vacuum): from 10 s (32 atoms, 9 k-points, 4 steps) to 97 s (80 atoms, 32 k-points, 4 steps) on 16 vCPUs (AMD EPYC), summing to 3.4 min.", "r²SCAN single point, 10 runs: from 8 s (8 atoms, 128 k-points) to 1.8 min (8 atoms, 2,340 k-points) on 4 vCPUs (AMD EPYC), summing to 6.1 min.", "r²SCAN single point, 13 runs: from 20 s (40 atoms, 25 k-points, cell with vacuum) to 4.1 min (80 atoms, 72 k-points, cell with vacuum) on 16 vCPUs (AMD EPYC), summing to 15 min.", "r²SCAN single point with band energies, 2 runs (cell with vacuum): 56 s (48 atoms, 16 k-points, bands at 38 k-points) and 3.0 min (80 atoms, 72 k-points, bands at 18 k-points) on 16 vCPUs (AMD EPYC).", "r²SCAN single point with band energies, 2 runs (8 atoms, bands at 1 k-point): 5 s (75 k-points) and 6 s (5×5×5 k-mesh) on 4 vCPUs (AMD EPYC).", "HSE06 single point (8 atoms, 5×5×5 k-mesh): 7 s on 16 vCPUs (AMD EPYC).", "HSE06 single point, 2 runs (cell with vacuum): 39 s (32 atoms, 9 k-points) and 3.1 min (48 atoms, 15 k-points) on 16 vCPUs (AMD EPYC).", "Together these used 10 vCPU-hours.", "These runs were for 6 cuts of its faces together."]}}